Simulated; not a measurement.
{"formula": "C12H24Al2F12N24Zn3", "space_group": "R-3", "property": "Bader charges", "method": {"name": "r²SCAN+rVV10, with Bader's analysis of the density", "program": "our DFT code", "known_error": "In our tests on over 100 crystals, our DFT code's and VASP's mean charges of an element differed by 0.01 e in the median, and by about 0.3 e at most, in perchlorates, where our DFT code's match a calculation with all the electrons."}, "notes": ["Sites are numbered by element in the order of the structure's list, and are given only where an element's atoms differ by 0.05 e or more.", "A Bader charge is not an oxidation state: in a salt it's usually smaller, and in an alloy it also counts how the atoms share the space.", "Our own script averages the atoms' charges, and gives any maximum of the density on a bond between two like atoms of a non-metal or metalloid to those atoms.", "The remaining notes are on the crystal's structure and ground state.", "In a crystal of molecules, the gap in r²SCAN+rVV10 was typically 35 to 45% narrower than by G₀W₀ in our tests."], "structure": {"cell": {"a": 12.471, "c": 17.267}, "sites": [["Zn", "3a", 0, 0, 0], ["Zn", "6c", 0, 0, 0.2071], ["Al", "6c", 0, 0, 0.3685], ["C", "18f", 0.0527, 0.5053, 0.7189], ["C", "18f", 0.0622, 0.4765, 0.8421], ["N", "18f", 0.0177, 0.5539, 0.2184], ["N", "18f", 0.0306, 0.4324, 0.9146], ["N", "18f", 0.042, 0.1572, 0.1501], ["N", "18f", 0.0662, 0.164, 0.0717], ["H", "18f", 0.0152, 0.4991, 0.6618], ["H", "18f", 0.0399, 0.2325, 0.2866], ["H", "18f", 0.0558, 0.5876, 0.0688], ["H", "18f", 0.0522, 0.8315, 0.552], ["F", "18f", 0.0516, 0.1315, 0.6986], ["F", "18f", 0.0557, 0.138, 0.4237]], "relaxed_in": "r²SCAN+rVV10", "starting_structure": "a measured one from the Crystallography Open Database"}, "values": {"mean_charges_e": {"Zn": 1.37, "Al": 2.63, "C": 1.39, "N": -1.09, "H": 0.43, "F": -0.86}, "charges_of_unlike_sites_e": {"C1": 1.11, "C2": 1.67, "N1": -1.36, "N2": -1.28, "N3": -0.85, "N4": -0.86, "H1": 0.17, "H2": 0.48, "H3": 0.51, "H4": 0.58}, "mean_basin_volumes_Å3": {"Zn": 9.2, "Al": 3.0, "C": 7.0, "N": 14.4, "H": 3.3, "F": 14.5}}, "ground_state": {"method": "r²SCAN+rVV10", "program": "our DFT code", "energy_above_hull_meV_per_atom": 97, "magnetic_order": "none"}, "notes_on_the_results": {"notes": ["The basins leave out 8% of the cell, where the density is under 0.001 electrons per bohr³."]}, "run_times": {"this_property": ["Our DFT code, r²SCAN+rVV10 single point with Bader charges (77 atoms, 54 k-points): 65 s on 16 vCPUs (Intel Xeon)."]}}